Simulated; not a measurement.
{"formula": "YRuO3", "space_group": "Pnma", "property": "refractive index and optical absorption", "method": {"name": "r²SCAN by independent particles, moved to HSE06's gap, without excitons, local fields, phonons or spin–orbit coupling", "program": "dft", "known_error": "We have no test on magnets, and in our tests on 54 other crystals with direct gaps over 1.2 eV, it missed the refractive index measured below the gap by 3% on average."}, "notes": ["The onsets share the error of HSE06's gap. In our one test on a magnet of a 4d or 5d metal HSE06's gap was about 2 eV wider than the measured one, and in 44 magnetic insulators of 3d metals it missed by 0.7 eV on average.", "Coordinates of k are in the reciprocal axes of the conventional cell.", "The remaining notes are on the crystal's structure and ground state.", "r²SCAN can choose the wrong magnetic order, or give one to a crystal that really has none."], "caution": "Some of these results are doubtful; see the notes after them.", "structure": {"cell": {"a": 5.897, "b": 7.504, "c": 5.168}, "sites": [["Y", "4c", 0.0809, 0.25, 0.4678], ["Ru", "4a", 0, 0, 0], ["O", "4c", 0.4403, 0.25, 0.6303], ["O", "8d", 0.1877, 0.5583, 0.6774]], "relaxed_in": "r²SCAN", "starting_structure": "a calculated one from the Materials Cloud three-dimensional crystals database, as copied in the data set Massive Atomic Diversity"}, "values": {"refractive_index_at_long_wavelengths": 2.91, "electronic_permittivity": 8.47, "refractive_index_at_589_nm": 4.33, "refractive_index_at_589_nm_by_polarisation": {"along a": 4.51, "along b": 4.13, "along c": 4.46}, "birefringence_at_long_wavelengths": 0.256, "birefringence_at_589_nm": 0.376, "abbe_number": null, "onset_of_direct_absorption_at_1_per_μm_eV": 1.83, "onset_above_band_gap_eV": 0.04, "onset_of_direct_absorption_at_10_per_μm_eV": 1.96, "direct_absorption_at_589_nm_per_μm": 42, "efficiency_of_an_ideal_solar_cell_0.5_μm_thick_by_direct_absorption_percent": 25.4}, "ground_state": {"method": "r²SCAN", "program": "dft", "energy_above_hull_meV_per_atom": 76, "magnetic_order": "antiferromagnetic"}, "notes_on_the_results": {"notes": ["Every transition is moved up by 1.49 eV, which makes the least direct gap 1.83 eV, as in HSE06. The band gap in HSE06 is 1.79 eV, and without phonons nothing is absorbed between the two.", "The transition across r²SCAN's least direct gap, at a point near k = (0.36, 0.43, 0), is weak: its Kane energy 2|p|²/m is 0.01 eV, as a mean over polarisations (0.00 along a, 0.00 along b and 0.04 along c). No transition at that point up to 3.0 eV higher has a mean Kane energy of 1 eV.", "The polarisations' onsets lie close together: their spread, from where one reaches 1 per μm to where all do, is 0.08 eV.", "Up to 9 eV, the mean ε₂, smoothed, has peaks of 13 at 2.2 eV, 7.0 at 3.8 eV and 5.9 at 7.4 eV.", "Light of 589 nm lies above the direct gap, so the index there is the real part of a complex one, which we haven't tested and which can change fast with the wavelength. The mean index doesn't rise from 656 nm to 486, where it is 4.04 and 2.75, so it has no Abbe number.", "Sunlight (AM1.5G) offers 19.9 mA/cm² above the band gap of 1.79 eV, of which a film 500 nm thick on a mirror, with no reflection at its front, absorbs 18.6. With only the radiative loss of a perfect absorber with that gap, a film's efficiency would be 25.4%. That is as uncertain as the absorption near the edge.", "The shift exceeds the gap that it corrects, so the strength of the absorption near the edge is uncertain. Where that absorption is strong, the index is uncertain too, even at long wavelengths. In a magnet one shift for all transitions is crude, and those within an ion's own shell, which colour many such crystals, are missing.", "HSE06 can hold up moments and open a false gap in a compound of a 4d or 5d metal that is really a metal, as many ruthenates and molybdates are.", "The remaining notes are on the crystal's structure and ground state.", "Without a U, the gap in r²SCAN of a compound with moments on an open d shell can be several times too narrow.", "The ground state leaves out spin–orbit coupling, which is strong on Ru, and can change or remove the moments, and with them the order and any gap."]}, "run_times": {"this_property": ["HSE06 single point with band energies (20 atoms, 36 k-points, bands at 6 k-points, spin-polarised): 4.0 min on 16 vCPUs (AMD EPYC).", "r²SCAN single point with independent-particle optics, 2 runs (20 atoms, 480 k-points, spin-polarised): 2.1 min (1 k-point for the optics, 63 empty bands) and 17 min (93 empty bands) on 16 vCPUs.", "Together these used 6.2 vCPU-hours."]}}